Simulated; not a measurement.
{"formula": "La4CoAg3", "space_group": "P4/mmm", "property": "Bader charges", "method": {"name": "r²SCAN, with Bader's analysis of the density", "program": "our DFT code", "known_error": "In our tests on over 100 crystals, our DFT code's and VASP's mean charges of an element differed by 0.01 e in the median, and by about 0.3 e at most, in perchlorates, where our DFT code's match a calculation with all the electrons."}, "notes": ["Sites are numbered by element in the order of the structure's list, and are given only where an element's atoms differ by 0.05 e or more.", "A Bader charge is not an oxidation state: in a salt it's usually smaller, and in an alloy it also counts how the atoms share the space.", "Our own script averages the atoms' charges, and gives any maximum of the density on a bond between two like atoms of a non-metal or metalloid to those atoms.", "Electrons between the atoms, as in an electride, count as an atom's unless the density has a maximum there.", "The remaining notes are on the crystal's structure and ground state.", "r²SCAN puts the magnetic metals Cr, Fe and Co too low in energy beside many of their compounds, so one that has been made can seem unstable, most of all where that element is among its competing phases.", "r²SCAN can give a metal moments that are too large, or that the real one lacks, and can choose the wrong order."], "values": {"mean_charges_e": {"La": 1.23, "Co": -1.25, "Ag": -1.23}, "charges_of_unlike_sites_e": {"La1": 1.19, "La2": 1.28, "Ag1": -1.28, "Ag2": -1.2}, "mean_basin_volumes_Å3": {"La": 24.5, "Co": 24.7, "Ag": 29.7}}, "structure": {"cell": {"a": 3.703, "c": 15.441}, "sites": [["La", "2g", 0, 0, 0.1108], ["La", "2g", 0, 0, 0.3717], ["Co", "1c", 0.5, 0.5, 0], ["Ag", "1d", 0.5, 0.5, 0.5], ["Ag", "2h", 0.5, 0.5, 0.2432]], "relaxed_in": "r²SCAN", "starting_structure": "a calculated one from the Alexandria database"}, "ground_state": {"method": "r²SCAN", "program": "our DFT code", "energy_above_hull_meV_per_atom": 38, "magnetic_order": "antiferromagnetic"}, "run_times": {"this_property": ["Our DFT code, r²SCAN single point with Bader charges (16 atoms, 200 k-points, spin-polarised): 2.1 min on 16 vCPUs (AMD EPYC)."]}}